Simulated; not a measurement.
{"formula": "TiCuZn2", "space_group": "F-43m", "property": "relaxed structure and formation energy", "method": {"name": "r²SCAN", "program": "dft", "known_error": "On alloys and other crystals with few anions or none in our tests, it missed measured formation enthalpies by 0.05 eV per atom and volumes by 1.5% on average. Its competing phases and elements may have used any of our builds. Put on one zero, their energies agreed within 0.13 meV per atom in nine of ten, but about one magnetic run in fifty ended in another state."}, "notes": ["A learned potential took the relaxation's first steps, and DFT finished it. No distortion of lower symmetry was looked for, except any that an order of spins or orbitals brings, so the crystal may be unstable against one.", "The hull is built from a list of measured and predicted phases of these elements, in the same method. Most of those were relaxed by a learned potential and then loosely by DFT, which in a few left the potential's cell as it was.", "In our tests the cohesive energies of 22 transition metals missed by 0.4 eV per atom on average, and a compound carries its elements' errors in proportion.", "The states at the Fermi level are averaged over about 0.1 eV.", "A label such as Zn1 counts that element's sites, in the structure's order.", "The formation energy is relative to ω-Ti (lower in r²SCAN than its usual form), fcc Cu and hcp Zn.", "Our list of phases has no other structure of this formula, so none was compared."], "values": {"formation_energy_eV_per_atom": -0.175, "energy_above_hull_meV_per_atom": 52, "cohesive_energy_eV_per_atom": 3.06, "band_gap_eV": 0.0, "states_at_fermi_level_per_eV_per_atom": 0.44, "unenhanced_sommerfeld_coefficient_mJ_per_K2_per_mol_of_atoms": 1.03, "density_g_per_cm3": 7.37, "volume_Å3_per_atom": 13.64, "magnetic_order": "none", "dimensions_of_bonding": 3, "is_polar": false, "nearest_neighbours_Å": {"Cu–Zn": 2.61, "Ti–Cu": 2.61, "Ti–Zn": 2.61}, "neighbours": {"Ti": "4 Cu at 2.61 Å and 10 Zn (4 at 2.61 and 6 at 3.01 Å)", "Cu": "10 Zn (4 at 2.61 and 6 at 3.01 Å) and 4 Ti at 2.61 Å", "Zn1": "4 Cu at 2.61 Å, 4 Zn at 2.61 Å and 6 Ti at 3.01 Å", "Zn2": "4 Ti at 2.61 Å, 4 Zn at 2.61 Å and 6 Cu at 3.01 Å"}, "lowest_mixture_of_other_formulas": [{"formula": "TiZn2", "space_group": "P6_3/mmc", "share_of_atoms": 0.6, "formation_energy_eV_per_atom": -0.29, "structure_is_from": "the Materials Project"}, {"formula": "Cu3Zn", "space_group": "Pm-3m", "share_of_atoms": 0.2, "formation_energy_eV_per_atom": -0.076, "structure_is_by_analogy": true}, {"formula": "TiCu2Zn", "space_group": "Fm-3m", "share_of_atoms": 0.2, "formation_energy_eV_per_atom": -0.19, "structure_is_from": "the Materials Project"}], "energy_above_that_mixture_meV_per_atom": 52}, "structure": {"cell": {"a": 6.021}, "sites": [["Ti", "4a", 0, 0, 0], ["Cu", "4c", 0.25, 0.25, 0.25], ["Zn", "4b", 0.5, 0.5, 0.5], ["Zn", "4d", 0.75, 0.75, 0.75]], "relaxed_in": "r²SCAN", "before_relaxation": {"source": "a calculated one from the Open Quantum Materials Database", "space_group": "F-43m", "cell": {"a": 6.084}, "sites": [["Ti", "4a", 0, 0, 0], ["Cu", "4c", 0.25, 0.25, 0.25], ["Zn", "4b", 0.5, 0.5, 0.5], ["Zn", "4d", 0.75, 0.75, 0.75]]}}, "notes_on_the_results": {"notes": ["No lower state came from starting with parallel or opposed spins."]}, "run_times": {"relaxation_and_ground_state": ["The learned potential PET-MAD, first guess at the structure, which DFT may not use (4 atoms): 14 s on 4 vCPUs (Intel Xeon).", "r²SCAN single point, 7 runs: from 5 s (4 atoms, 8×8×8 k-mesh, light settings) to 18 s (8 atoms, 256 k-points, spin-polarised, light settings) on 4 vCPUs, summing to 66 s.", "r²SCAN relaxation, 2 runs (4 atoms, 4 steps): 7 s (9×9×9 k-mesh) and 17 s (16×16×16 k-mesh) on 4 vCPUs (AMD EPYC).", "r²SCAN single point with band energies (4 atoms, 9×9×9 k-mesh, bands at 145 k-points): 12 s on 4 vCPUs (Intel Xeon).", "Together these used 7.7 vCPU-minutes."]}}